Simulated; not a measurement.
{"formula": "FeSe2", "space_group": "Pnnm", "property": "the elastic constants, and the bulk, shear and Young's moduli", "method": {"name": "small strains, starting from the crystal as relaxed in LAK", "program": "VASP 6.6.1", "run_in": "LAK", "as_run": ["VASP strained the relaxed crystal, in LAK."], "by_quantity": ["bulk modulus: LAK, Hill's mean"], "in_general": "The cell is strained slightly along each independent direction, its atoms are relaxed, and the elastic constants are read from the stresses, in the ground state's own method and magnetic order. The moduli are Hill's means for a dense polycrystal at 0 K. They say how a perfect crystal gives at first, and nothing of when it yields or breaks. Our DFT code, VASP or ABINIT gives the forces and stresses, and our own scripts fit the constants to them. Outside our DFT code they also relax the atoms, and they correct VASP's stress for its cutoff.", "caveats": ["The ground state's runs didn't search the filling of the open d or f shell, so a state of lower energy, perhaps with a gap, may have been missed."]}, "notes": ["VASP strained the relaxed crystal, in LAK."], "values": {"bulk_modulus_in_GPa": 59, "shear_modulus_in_GPa": 35, "Young's_modulus_in_GPa": 87}, "structure": {"cell": {"a": 5.206, "b": 6.289, "c": 3.94}, "sites": [["Fe", "2a", 0, 0, 0], ["Se", "4g", 0.1828, 0.3802, 0]], "relaxed_in": "LAK", "starting_structure": "a measured one from the Crystallography Open Database"}, "notes_on_the_results": {"notes": ["Elastic constants in GPa (atoms relaxed under strains of about 2%, x along a and y in the plane of a and b): C₁₁ = 137, C₁₂ = 39.2, C₁₃ = 32.7, C₂₂ = 124, C₂₃ = 31.2, C₃₃ = 77.9, C₄₄ = 28.7, C₅₅ = 26.7, C₆₆ = 44.8.", "A polycrystal, by Hill's mean: bulk modulus 58.5 GPa, shear modulus 34.6 GPa, Young's modulus 86.8 GPa, Poisson's ratio 0.25."]}, "run_times": {"this_calculation": ["The learned potential PET-OMat, finite-difference Hessian to precondition DFT's relaxation, 7 runs (6 atoms): 8 to 11 s each on 4 vCPUs (Intel Xeon), summing to 68 s.", "VASP, LAK relaxation in a fixed cell for the elastic constants, 7 runs (6 atoms, 2,431 k-points, spin-polarised): from 18 min (3 steps) to 1.9 h (4 steps) on 32 vCPUs, summing to 6.8 h.", "Together these used 216 vCPU-hours."]}}